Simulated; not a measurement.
{"formula": "BaAg2AuZn", "space_group": "Imm2", "property": "plasma frequency and Fermi velocity", "method": {"name": "r²SCAN", "program": "The DFT code and BoltzTraP2 26.3.1", "known_error": "In our tests on 28 metals, its plasma frequencies missed the measured ones by 13% in the median and were mostly too high, most of all in the magnets Fe and FeSn, at 1.7 and 2.6 times the measured."}, "notes": ["BoltzTraP2 interpolated the bands from 711 irreducible k-points. The sums over the Fermi surface are at 300 K, without spin–orbit coupling. The plasma frequency is Drude's, unscreened. All electrons are taken to have one mean free path λ, which isn't calculated. Correlations that make electrons heavier are left out."], "values": {"plasma_frequency_eV": 4.8, "rms_fermi_velocity_1e5_m_per_s": 6.44, "resistivity_times_mean_free_path_1e-16_ohm_m2": 15.6, "lowest_plasma_frequency_eV": 4.43, "highest_plasma_frequency_eV": 5.1, "resistivity_times_mean_free_path_along_best_axis_1e-16_ohm_m2": 14.3, "resistivity_times_mean_free_path_along_worst_axis_1e-16_ohm_m2": 17.4}, "structure": {"cell": {"a": 4.575, "b": 4.633, "c": 11.333}, "sites": [["Ba", "2a", 0, 0, 0], ["Ag", "2a", 0, 0, 0.3739], ["Ag", "2b", 0, 0.5, 0.7469], ["Au", "2a", 0, 0, 0.6168], ["Zn", "2b", 0, 0.5, 0.2436]], "relaxed_in": "r²SCAN", "starting_structure": "a calculated one from the Alexandria database"}, "ground_state": {"method": "r²SCAN", "program": "dft", "energy_above_hull_meV_per_atom": 71, "magnetic_order": "none"}, "notes_on_the_results": {"notes": ["The plasma frequency is 5.10 eV along a, 4.85 along b and 4.43 along c, with a root mean square of 4.80. On their own k-mesh, these sums have 0.51 states per eV and atom at the Fermi level.", "The resistivity times λ is 14.3 × 10⁻¹⁶ Ω m² along a, 15.4 along b and 17.4 along c, with a harmonic mean of 15.6."]}, "run_times": {"this_property": ["r²SCAN single point with band energies, 2 runs (5 atoms, 432 k-points): 25 s (bands at 110 k-points) and 38 s (bands at 258 k-points) on 4 vCPUs (AMD EPYC).", "r²SCAN single point with band energies, 3 runs (5 atoms, 432 k-points): from 15 s (bands at 320 k-points) to 21 s (bands at 711 k-points) on 16 vCPUs (AMD EPYC), summing to 54 s.", "BoltzTraP2, band interpolation and Boltzmann transport, 3 runs (5 atoms, 4 bands): from 11 s (110 irreducible k-points) to 12 s (258 irreducible k-points) on 4 vCPUs (Intel Xeon), summing to 34 s.", "Together these used 21 vCPU-minutes."]}}